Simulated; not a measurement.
{"formula": "Ni2CuB", "space_group": "C2/m", "property": "plasma frequency and Fermi velocity", "method": {"name": "r²SCAN", "program": "The DFT code and BoltzTraP2 26.3.1", "known_error": "In our tests on 28 metals, its plasma frequencies missed the measured ones by 13% in the median and were mostly too high, most of all in the magnets Fe and FeSn, at 1.7 and 2.6 times the measured."}, "notes": ["BoltzTraP2 interpolated the bands from 2074 irreducible k-points. The sums over the Fermi surface are at 300 K, without spin–orbit coupling. The plasma frequency is Drude's, unscreened. All electrons are taken to have one mean free path λ, which isn't calculated. Correlations that make electrons heavier are left out."], "values": {"plasma_frequency_eV": 4.68, "rms_fermi_velocity_1e5_m_per_s": 4.49, "resistivity_times_mean_free_path_1e-16_ohm_m2": 10.5, "lowest_plasma_frequency_eV": 3.77, "highest_plasma_frequency_eV": 5.24, "resistivity_times_mean_free_path_along_best_axis_1e-16_ohm_m2": 8.07, "resistivity_times_mean_free_path_along_worst_axis_1e-16_ohm_m2": 16.5}, "structure": {"cell": {"a": 9.45, "b": 2.759, "c": 5.842, "beta": 93.6}, "sites": [["Ni", "4i", 0.0393, 0, 0.2991], ["Ni", "4i", 0.2314, 0, 0.666], ["Cu", "4i", 0.3682, 0, 0.0327], ["B", "4i", 0.4061, 0, 0.4447]], "relaxed_in": "r²SCAN", "starting_structure": "a calculated one from the Alexandria database"}, "ground_state": {"method": "r²SCAN", "program": "dft", "energy_above_hull_meV_per_atom": 43, "magnetic_order": "none"}, "notes_on_the_results": {"notes": ["The plasma frequency is 5.24 eV along b, 4.92 normal to the ab plane and 3.77 along a, with a root mean square of 4.68. On their own k-mesh, these sums have 0.39 states per eV and atom at the Fermi level.", "The resistivity times λ is 8.07 × 10⁻¹⁶ Ω m² along b, 9.87 along c and 16.5 normal to the bc plane, with a harmonic mean of 10.5."]}, "run_times": {"this_property": ["r²SCAN single point with band energies, 6 runs (8 atoms, 600 k-points): from 10 s (bands at 273 k-points) to 12 s (bands at 1,037 k-points) on 16 vCPUs (AMD EPYC), summing to 66 s.", "BoltzTraP2, band interpolation and Boltzmann transport, 3 runs (8 atoms, 4 bands): from 6 s (273 irreducible k-points) to 22 s (2,074 irreducible k-points) on 4 vCPUs (AMD EPYC), summing to 34 s.", "Together these used 20 vCPU-minutes."]}}